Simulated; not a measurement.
{"formula": "Ba5Sr", "space_group": "Cmmm", "property": "relaxed structure and formation energy", "method": {"name": "r²SCAN", "program": "dft", "known_error": "On alloys and other crystals with few anions or none in our tests, it missed measured formation enthalpies by 0.05 eV per atom and volumes by 1.5% on average. Its competing phases and elements may have used any of our builds. Put on one zero, their energies agreed within 0.13 meV per atom in nine of ten, but about one magnetic run in fifty ended in another state."}, "notes": ["A learned potential took the relaxation's first steps, and DFT finished it. No distortion of lower symmetry was looked for, except any that an order of spins or orbitals brings, so the crystal may be unstable against one.", "The hull is built from a list of measured and predicted phases of these elements, in the same method. Most of those were relaxed by a learned potential and then loosely by DFT, which in a few left the potential's cell as it was.", "The states at the Fermi level are averaged over about 0.1 eV.", "A label such as Ba1 counts that element's sites, in the structure's order.", "The formation energy is relative to bcc Ba and fcc Sr (ferromagnetic in r²SCAN, unlike the real metal; the moments lower that metal by about 8 meV per Sr atom)."], "caution": "Some of these results are doubtful; see the notes after them.", "structure": {"cell": {"a": 7.202, "b": 21.827, "c": 4.945}, "sites": [["Ba", "2a", 0, 0, 0], ["Ba", "4i", 0, 0.3373, 0], ["Ba", "4j", 0, 0.1681, 0.5], ["Sr", "2c", 0.5, 0, 0.5]], "relaxed_in": "r²SCAN", "before_relaxation": {"source": "a calculated one from the Alexandria database", "space_group": "Cmmm", "cell": {"a": 7.025, "b": 21.074, "c": 4.991}, "sites": [["Ba", "2a", 0, 0, 0], ["Ba", "4i", 0, 0.3342, 0], ["Ba", "4j", 0, 0.1662, 0.5], ["Sr", "2c", 0.5, 0, 0.5]]}}, "values": {"formation_energy_eV_per_atom": -0.018, "energy_above_hull_meV_per_atom": 4, "cohesive_energy_eV_per_atom": 2.01, "band_gap_eV": 0.0, "states_at_fermi_level_per_eV_per_atom": 0.97, "unenhanced_sommerfeld_coefficient_mJ_per_K2_per_mol_of_atoms": 2.28, "density_g_per_cm3": 3.31, "volume_Å3_per_atom": 64.78, "magnetic_order": "antiferromagnetic", "kind_of_order_is_decided_in_this_method": false, "net_moment_μB_per_formula_unit": 0.0, "dimensions_of_bonding": 3, "is_polar": false, "nearest_neighbours_Å": {"Ba–Sr": 4.33, "Ba–Ba": 4.37}, "neighbours": {"Ba1": "4 Sr at 4.37 Å and 10 Ba (4 at 4.43, 2 at 4.95 and 4 at 5.06 Å)", "Ba2": "2 Sr at 4.33 Å and 10 Ba at 4.37 to 5.06 Å", "Ba3": "12 Ba at 4.37 to 5.07 Å", "Sr": "8 Ba (4 at 4.33 and 4 at 4.37 Å)"}, "lowest_mixture_of_other_formulas": [{"formula": "Ba13Sr2", "space_group": "P-1", "share_of_atoms": 0.959, "formation_energy_eV_per_atom": -0.022, "structure_is_from": "Alexandria"}, {"formula": "BaSr17", "space_group": "C2/m", "share_of_atoms": 0.041, "formation_energy_eV_per_atom": -0.006, "structure_is_by_analogy": true}], "energy_above_that_mixture_meV_per_atom": 4}, "notes_on_the_results": {"notes": ["Another structure of this formula, one built by analogy with a form of SrMg₅, in space group P6/mmm, lies 208 meV per atom above the crystal.", "The relaxed crystal is itself among the listed phases, one from Alexandria.", "The magnetic order is undecided, since the runs disagree on how the lowest states rank. DFT often gives a metal weak moments that the real one lacks, so this one's may not be real.", "In its magnetic order, a distortion strains the crystal by up to 0.9% and shifts atoms by up to 0.06 Å, which is averaged out in the structure that is given."]}, "run_times": {"relaxation_and_ground_state": ["The learned potential PET-MAD, first guess at the structure, which DFT may not use (6 atoms): 10 s on 4 vCPUs (Intel Xeon).", "r²SCAN single point, 9 runs (6 atoms): from 11 s (105 k-points, light settings) to 45 s (105 k-points, spin-polarised, light settings) on 4 vCPUs (AMD EPYC), summing to 5.3 min.", "r²SCAN single point, 15 runs (spin-polarised, light settings): from 20 s (12 atoms, 48 k-points) to 6.6 min (24 atoms, 64 k-points) on 16 vCPUs (AMD EPYC), summing to 20 min.", "r²SCAN relaxation, 9 runs (spin-polarised): from 38 s (12 atoms, 48 k-points, 2 steps) to 4.0 min (24 atoms, 30 k-points, 7 steps) on 16 vCPUs (AMD EPYC), summing to 14 min.", "r²SCAN relaxation (6 atoms, 96 k-points, 6 steps): 28 s on 4 vCPUs (AMD EPYC).", "r²SCAN relaxation, 2 runs (6 atoms, 96 k-points, spin-polarised, 7 steps): 2.7 to 3.3 min each on 16 vCPUs (AMD EPYC).", "r²SCAN single point with band energies (24 atoms, 64 k-points, bands at 62 k-points, spin-polarised): 7.1 min on 16 vCPUs (AMD EPYC).", "Together these used 13 vCPU-hours."]}}